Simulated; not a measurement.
{"formula": "YF3", "space_group": "Pnma", "property": "point defect", "of": {"defect": "interstitial Y"}, "method": {"name": "r²SCAN supercell at one k-point, searched from several starting structures in PBEsol, corrected for its size, and set against HSE06's band edges, with the energies of the states that are stable or nearly so from a larger supercell of 192 atoms", "program": "VASP 6.6.1, with our DFT code for the band edges and the permittivity, and pydefect 0.10.1 for the correction", "known_error": "This sort of defect wasn't checked systematically, but donors' levels deeper than 0.1 eV were 0.4 eV from measured ones on average, and anion vacancies' 0.6 eV; formation energies were 0.5 eV off for Schottky and Frenkel pairs, nearly all in halides, and a like calculation of neutral oxygen vacancies was 0.8 eV off; those tests had no larger supercell."}, "notes": ["Charges from +3 to −3 were calculated, in a supercell of 96 atoms whose images lie 10.3 Å apart. There, at one mean-value k-point, away from Γ, VASP relaxed 38 defect structures with PBEsol, and then, with r²SCAN, the best at each charge that the defect held. A relaxation stops, often at its first step in the second functional, once it is predicted to gain under 4 meV more in the first or 8 meV in the second, and that gain is counted. One that runs out of steps may have up to 50 meV left. The size correction (after Kumagai and Oba) uses a static permittivity of 9.2 to 14.1 by axis.", "The remaining notes are on the crystal's structure and ground state.", "The gap of a halide in r²SCAN is typically 25 to 35% too narrow, by our tests."], "values": {"host_band_gap_eV": 10.26, "stable_charges": [3, 2, 1, 0, -1, -2, -3], "transition_levels": [{"charges": "+3/+2", "above_valence_band_eV": 6.78, "below_conduction_band_eV": 3.48}, {"charges": "+2/+1", "above_valence_band_eV": 7.61, "below_conduction_band_eV": 2.64}, {"charges": "+1/0", "above_valence_band_eV": 8.25, "below_conduction_band_eV": 2.01}, {"charges": "0/-1", "above_valence_band_eV": 9.15, "below_conduction_band_eV": 1.1}, {"charges": "-1/-2", "above_valence_band_eV": 9.46, "below_conduction_band_eV": 0.8}, {"charges": "-2/-3", "above_valence_band_eV": 9.89, "below_conduction_band_eV": 0.37}], "formation_energy_with_fermi_level_at_valence_band_top_eV": {"+3": -16.36, "+2": -9.59, "+1": -1.97, "0": 6.27, "-1": 15.43, "-2": 24.88, "-3": 34.77}, "formation_energy_with_fermi_level_in_mid_gap_eV": -0.98, "growth_for_these_energies": {"favours_the_defect": "most", "chemical_potentials_from_elements_at_0_K_eV": {"Y": 0.0}, "in_equilibrium_with": ["elemental Y"]}, "opposite_growth": {"chemical_potentials_from_elements_at_0_K_eV": {"Y": -14.67}, "in_equilibrium_with": ["F₂ gas at 1000 K and 1 bar"], "adds_to_formation_energy_eV": 14.67}, "unpaired_electrons": {"+3": 0, "+2": 1, "+1": 0, "0": 1, "-1": 0, "-2": 1, "-3": 0}, "capture_of_a_carrier": {"charge_before": 2, "captures": "hole", "zero_phonon_line_eV": 6.78, "relaxation_energy_eV": 1.72, "mean_phonon_energy_meV": 43, "huang_rhys_factor": 40.4, "classical_barrier_to_nonradiative_capture_eV": 3.73, "emission_peak_if_radiative_eV": 5.06, "emission_width_at_300_K_eV": 0.77}}, "structure": {"cell": {"a": 6.378, "b": 6.862, "c": 4.375}, "sites": [["Y", "4c", 0.1311, 0.25, 0.0621], ["F", "4c", 0.4775, 0.25, 0.912], ["F", "8d", 0.1653, 0.5632, 0.8798]], "relaxed_in": "r²SCAN", "starting_structure": "a measured one from the Crystallography Open Database"}, "ground_state": {"method": "r²SCAN", "program": "our DFT code", "energy_above_hull_meV_per_atom": 0, "magnetic_order": "none"}, "notes_on_the_results": {"notes": ["Aligned by the mean electrostatic potential, HSE06's valence-band top lies 1.10 eV below r²SCAN's, and its conduction-band bottom 0.48 eV above r²SCAN's, whose gap is 8.68 eV with the supercell's settings. Unless it is said below, a deep level stays put while those edges move, so its depth changes by that edge's shift.", "With r²SCAN, VASP also relaxed the states that are stable or nearly so in a larger supercell, of 192 atoms whose images lie 13.7 Å apart, and corrected them likewise. That changed their energies by −0.03 eV at +3, −0.01 eV at +2, −0.04 eV at +1, −0.13 eV at 0, −0.05 eV at −1, −0.06 eV at −2 and −0.05 eV at −3. The results include those changes, while the structures, the relaxation that follows a capture and any other state's energy are the first cell's. Counting from the valence-band top, the first cell alone gave (+3/+2) at 6.76 eV; (+2/+1) at 7.64 eV; (+1/0) at 8.34 eV; (0/−1) at 9.07 eV; (−1/−2) at 9.47 eV; (−2/−3) at 9.88 eV.", "At a charge of +3, it has 8 F at 2.10 to 2.46 Å, and one Y atom has moved 1.1 Å away from it. At a charge of +2, with one unpaired electron and 90% of the atoms' spin on two Y, it has 7 F at 2.13 to 2.45 Å, and one Y atom has moved 0.8 Å away from it. At a charge of +1, it has 6 F at 2.16 to 2.32 Å. At a charge of 0, with one unpaired electron and 68% of the atoms' spin on two Y, it has 6 F at 2.23 to 2.34 Å. At a charge of −1, it has 6 F at 2.28 to 2.36 Å, and 2 F atoms have moved 0.8 Å away from it.", "At a charge of +2 the defect can capture a hole from the valence-band top, which frees 6.78 eV. The atoms then move, by 7.1 amu^½ Å in mass-weighted distance, and give 1.72 eV to phonons, so the emission peaks at 5.06 eV. Of that relaxation, 0.57 eV is the correction for the cell's size, mostly for the ions' polarisation beyond it. The motion and its forces are only those within the cell. By the forces that set off that motion, the phonons' mean energy is 43 meV, and so the Huang–Rhys factor is 40. That makes the band 0.64 eV wide at half its height in the cold, and 0.77 eV at 300 K. The two states' parabolas cross 3.7 eV up, which is the classical barrier to capture without light. Any error in HSE06's gap passes into these energies. Stiff modes rule the phonons' mean energy, so the Huang–Rhys factor is a lower bound. The hole is taken from its band's edge, though by this method it first traps itself in this crystal, by 1.57 eV, which would lower the zero-phonon line by as much. In our tests in GaN, this method's emission peaks were 0.15 to 0.9 eV too low.", "F₂ is taken as no richer than at 1000 K and 1 bar, and all else is at 0 K. With the Fermi level less than 5.45 eV above the valence-band top its energy is below zero, so it would form until it had pushed the Fermi level back.", "The size correction reaches 1.9 eV in the first supercell, so the energy at a charge of +3 is less sure. The level (−2/−3) lies inside r²SCAN's own conduction band, and would leave the gap if it moved with that edge to HSE06's. By this method, the last electron at a charge of −1, −2 and −3 is bound hardly more deeply, if at all, than one that traps itself in the perfect crystal, which gains 1.32 eV with its self-interaction avoided. So it may belong or pass to the host, and those charges may not be stable. Its structure at a charge of −2 and −3 isn't described here, and may differ by bonds that are broken or made. Each charge's spin was chosen in PBEsol, at a k-point that splits degenerate levels, so a higher one may be the true one. Only its likeliest places were calculated, so a lower one may have been missed. Only the nearest neighbours are listed, so longer bonds may be left out. Where Y has a partly filled d shell, its levels are less sure, since r²SCAN misplaces such a shell. HSE06 often makes so wide a gap too narrow, by a few tenths of an eV or, in the widest, by over 2 eV, so levels may lie further from one edge or both than is given, and one just inside the true gap may be missed. The edges' error also passes into the formation energies of charged states, and of those with a shallow or localised carrier."]}, "run_times": {"this_property": ["Our DFT code, r²SCAN single point (16 atoms, 48 k-points): 14 s on 4 vCPUs (Intel Xeon).", "Our DFT code, HSE06 single point with band energies (16 atoms, 45 k-points, bands at 8 k-points): 62 s on 16 vCPUs (AMD EPYC).", "Our DFT code, r²SCAN single point with band energies (16 atoms, 108 k-points, bands at 4 k-points): 7 s on 4 vCPUs (AMD EPYC).", "Our DFT code, r²SCAN DFPT Γ-point phonons, permittivity and Born charges with their ground state (16 atoms, 48 k-points, further k-points of its own for the field's response): 24 s on 16 vCPUs (AMD EPYC).", "pydefect, finite-size charge corrections, 50 runs: 2 to 3 s each on 4 vCPUs (AMD EPYC), summing to 1.9 min.", "Its runs, timed or not, include those on the perfect crystal, and any on an element, but not those behind its hull of competing phases."]}}